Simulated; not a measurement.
{"series": "Wet etching of Si(OH)₃–CH₂CH₂SiH₃, with 3 further water molecules", "what_changes": "the etchant", "about": "These values are gathered from the members' own records, and the series may have further members that aren't given here. A pair of members is compared in the methods that have both. The methods disagree on it if two put it in opposite orders, each by more than any stated margin, and it's otherwise too close to tell if one is within that margin. Signs are counted likewise. A percentage is null where the mean size is within the margin. Agreement between methods doesn't show that they're right.", "quantities": [{"quantity": "the free-energy barrier at 25 °C, in kJ/mol, as the largest rise from the separate reactants, their complex or an intermediate", "methods_and_checks": ["Each cluster is a free molecule, whose name gives the bond that breaks after a dash, or as atoms 1 and 2 of its SMILES, and one step's rate isn't a film's etch rate. The functionals' values are def2-TZVPD single points by PySCF 2.15.1, in SMD water unless another continuum is named, on B3LYP-D4's structures, which a learned potential proposed, and with B3LYP-D4's vibrations. Any CCSD(T) is Psi4 1.11's DLPNO, with MP2's correction to the basis limit and ωB97M-V's solvation. The separate reactants are the cluster alone, and the etchant with its waters, each at 1 mol/L but for water, which is pure. Every method's barrier is along the path whose top is the lowest found by ωB97M-V, though it may start from a minimum beside that path, and every method's highest free energy is on that same path, which needn't be the lowest by the other methods. These calculations missed their check against measurements. ωB97M-V's barriers are 13 kJ/mol (17%) off on average for molecules in water, and order 49 of 53 clearly different pairs rightly, but its differences are about as far off as the measured ones are large. Against films' etch rates it's 27 kJ/mol (30%) off for Si, Ge and their compounds, and 44 (54%) too low for metals' oxides. It orders only 24 of 35 clear pairs of films rightly, and wrongly makes nitride faster than silica in dilute HF, and Ge slower than Si in H₂O₂.", {"for": ["OH⁻", "H₃O⁺ (hydrolysis)"], "about": "Water's own path also runs in such a bath, so a barrier above water's doesn't mean that this etchant slows the step."}, {"for": ["H₃O⁺ (hydrolysis)"], "about": "H₃O⁺ has to stay beside the bond, and one of its own few waters attacks, so its barrier is probably higher than in a bath. "}], "members": [{"member": "water", "note": "Direct.", "ωB97M-V": 200.6, "PBE0-D3(BJ)": 197.2, "r²SCAN-D4": 181.5, "LC-ωPBE-D3(BJ)": 202.4, "ωB97M-V in C-PCM": 207.4}, {"member": "OH⁻", "note": "Associative.", "ωB97M-V": 144.3, "PBE0-D3(BJ)": 146.5, "r²SCAN-D4": 142.4, "LC-ωPBE-D3(BJ)": 160.0, "ωB97M-V in C-PCM": 135.7}, {"member": "H₃O⁺ (hydrolysis)", "note": "Dissociative.", "ωB97M-V": 188.9, "PBE0-D3(BJ)": 181.5, "r²SCAN-D4": 174.5, "LC-ωPBE-D3(BJ)": 186.2, "ωB97M-V in C-PCM": 191.9}, {"member": "HF", "note": "Associative.", "ωB97M-V": 163.0, "PBE0-D3(BJ)": 162.9, "r²SCAN-D4": 148.7, "LC-ωPBE-D3(BJ)": 166.9, "ωB97M-V in C-PCM": 168.2}, {"member": "F⁻", "note": "Associative.", "ωB97M-V": 166.2, "PBE0-D3(BJ)": 162.6, "r²SCAN-D4": 148.5, "LC-ωPBE-D3(BJ)": 181.0, "ωB97M-V in C-PCM": 161.9}, {"member": "HF₂⁻", "note": "Direct. Its record lists a doubt.", "ωB97M-V": 167.5, "PBE0-D3(BJ)": 169.1, "r²SCAN-D4": 149.4, "LC-ωPBE-D3(BJ)": 176.2, "ωB97M-V in C-PCM": 169.4}], "agreement": {"margin": 4.0, "all methods": {"on_each_member's_sign": {"agree": 6, "disagree": 0}, "on_each_pair's_order": {"agree": 12, "disagree": 2, "too_close_to_tell": 1}}, "PBE0-D3(BJ) against ωB97M-V": {"on_each_member's_sign": {"agree": 6, "disagree": 0}, "on_each_pair's_order": {"agree": 13, "disagree": 0, "too_close_to_tell": 2}, "mean_difference": -1.78, "mean_absolute_difference_as_percent_of_the_mean_size": 1.8, "mean_absolute_difference_in_changes_between_members_as_percent_of_their_mean_size": 18.6}, "r²SCAN-D4 against ωB97M-V": {"on_each_member's_sign": {"agree": 6, "disagree": 0}, "on_each_pair's_order": {"agree": 12, "disagree": 0, "too_close_to_tell": 3}, "mean_difference": -14.2, "mean_absolute_difference_as_percent_of_the_mean_size": 8.3, "mean_absolute_difference_in_changes_between_members_as_percent_of_their_mean_size": 27.9}, "LC-ωPBE-D3(BJ) against ωB97M-V": {"on_each_member's_sign": {"agree": 6, "disagree": 0}, "on_each_pair's_order": {"agree": 13, "disagree": 0, "too_close_to_tell": 2}, "mean_difference": 7.03, "mean_absolute_difference_as_percent_of_the_mean_size": 4.6, "mean_absolute_difference_in_changes_between_members_as_percent_of_their_mean_size": 37.7}, "ωB97M-V in C-PCM against ωB97M-V": {"on_each_member's_sign": {"agree": 6, "disagree": 0}, "on_each_pair's_order": {"agree": 12, "disagree": 0, "too_close_to_tell": 3}, "mean_difference": 0.667, "mean_absolute_difference_as_percent_of_the_mean_size": 2.9, "mean_absolute_difference_in_changes_between_members_as_percent_of_their_mean_size": 29.6}}}, {"quantity": "the path's highest free energy above the separate reactants at 25 °C, in kJ/mol", "methods_and_checks": ["Each cluster is a free molecule, whose name gives the bond that breaks after a dash, or as atoms 1 and 2 of its SMILES, and one step's rate isn't a film's etch rate. The functionals' values are def2-TZVPD single points by PySCF 2.15.1, in SMD water unless another continuum is named, on B3LYP-D4's structures, which a learned potential proposed, and with B3LYP-D4's vibrations. Any CCSD(T) is Psi4 1.11's DLPNO, with MP2's correction to the basis limit and ωB97M-V's solvation. The separate reactants are the cluster alone, and the etchant with its waters, each at 1 mol/L but for water, which is pure. Every method's barrier is along the path whose top is the lowest found by ωB97M-V, though it may start from a minimum beside that path, and every method's highest free energy is on that same path, which needn't be the lowest by the other methods. These calculations missed their check against measurements. ωB97M-V's barriers are 13 kJ/mol (17%) off on average for molecules in water, and order 49 of 53 clearly different pairs rightly, but its differences are about as far off as the measured ones are large. Against films' etch rates it's 27 kJ/mol (30%) off for Si, Ge and their compounds, and 44 (54%) too low for metals' oxides. It orders only 24 of 35 clear pairs of films rightly, and wrongly makes nitride faster than silica in dilute HF, and Ge slower than Si in H₂O₂.", {"for": ["OH⁻", "H₃O⁺ (hydrolysis)"], "about": "Water's own path also runs in such a bath, so a barrier above water's doesn't mean that this etchant slows the step."}, {"for": ["H₃O⁺ (hydrolysis)"], "about": "H₃O⁺ has to stay beside the bond, and one of its own few waters attacks, so its barrier is probably higher than in a bath. "}], "members": [{"member": "water", "ωB97M-V": 200.6, "PBE0-D3(BJ)": 197.2, "r²SCAN-D4": 181.5, "LC-ωPBE-D3(BJ)": 202.4, "ωB97M-V in C-PCM": 207.4}, {"member": "OH⁻", "ωB97M-V": 130.7, "PBE0-D3(BJ)": 131.7, "r²SCAN-D4": 124.7, "LC-ωPBE-D3(BJ)": 149.5, "ωB97M-V in C-PCM": 121.2}, {"member": "H₃O⁺ (hydrolysis)", "ωB97M-V": 188.9, "PBE0-D3(BJ)": 181.5, "r²SCAN-D4": 174.5, "LC-ωPBE-D3(BJ)": 186.2, "ωB97M-V in C-PCM": 191.9}, {"member": "HF", "ωB97M-V": 163.0, "PBE0-D3(BJ)": 162.9, "r²SCAN-D4": 148.7, "LC-ωPBE-D3(BJ)": 166.9, "ωB97M-V in C-PCM": 168.2}, {"member": "F⁻", "ωB97M-V": 166.2, "PBE0-D3(BJ)": 162.6, "r²SCAN-D4": 148.5, "LC-ωPBE-D3(BJ)": 181.0, "ωB97M-V in C-PCM": 161.9}, {"member": "HF₂⁻", "ωB97M-V": 167.5, "PBE0-D3(BJ)": 169.1, "r²SCAN-D4": 149.4, "LC-ωPBE-D3(BJ)": 176.2, "ωB97M-V in C-PCM": 169.4}], "agreement": {"margin": 4.0, "all methods": {"on_each_member's_sign": {"agree": 6, "disagree": 0}, "on_each_pair's_order": {"agree": 12, "disagree": 2, "too_close_to_tell": 1}}, "PBE0-D3(BJ) against ωB97M-V": {"on_each_member's_sign": {"agree": 6, "disagree": 0}, "on_each_pair's_order": {"agree": 13, "disagree": 0, "too_close_to_tell": 2}, "mean_difference": -1.98, "mean_absolute_difference_as_percent_of_the_mean_size": 1.7, "mean_absolute_difference_in_changes_between_members_as_percent_of_their_mean_size": 14.5}, "r²SCAN-D4 against ωB97M-V": {"on_each_member's_sign": {"agree": 6, "disagree": 0}, "on_each_pair's_order": {"agree": 12, "disagree": 0, "too_close_to_tell": 3}, "mean_difference": -14.9, "mean_absolute_difference_as_percent_of_the_mean_size": 8.8, "mean_absolute_difference_in_changes_between_members_as_percent_of_their_mean_size": 18.7}, "LC-ωPBE-D3(BJ) against ωB97M-V": {"on_each_member's_sign": {"agree": 6, "disagree": 0}, "on_each_pair's_order": {"agree": 13, "disagree": 0, "too_close_to_tell": 2}, "mean_difference": 7.55, "mean_absolute_difference_as_percent_of_the_mean_size": 5.0, "mean_absolute_difference_in_changes_between_members_as_percent_of_their_mean_size": 35.3}, "ωB97M-V in C-PCM against ωB97M-V": {"on_each_member's_sign": {"agree": 6, "disagree": 0}, "on_each_pair's_order": {"agree": 12, "disagree": 0, "too_close_to_tell": 3}, "mean_difference": 0.517, "mean_absolute_difference_as_percent_of_the_mean_size": 3.0, "mean_absolute_difference_in_changes_between_members_as_percent_of_their_mean_size": 25.9}}}, {"quantity": "the free energy of the whole reaction with the neutral reagent, between separate molecules with no explicit water at 25 °C, in kJ/mol", "methods_and_checks": ["Each cluster is a free molecule, whose name gives the bond that breaks after a dash, or as atoms 1 and 2 of its SMILES, and one step's rate isn't a film's etch rate. The functionals' values are def2-TZVPD single points by PySCF 2.15.1, in SMD water unless another continuum is named, on B3LYP-D4's structures, which a learned potential proposed, and with B3LYP-D4's vibrations. Any CCSD(T) is Psi4 1.11's DLPNO, with MP2's correction to the basis limit and ωB97M-V's solvation. The separate reactants are the cluster alone, and the etchant with its waters, each at 1 mol/L but for water, which is pure.", "Against eight measured equilibria, ωB97M-V's net reactions are 28 kJ/mol (109%) too favourable for the four in which HF replaces a borate's OH, and 6 (47%) off on average for the rest.", {"for": ["HF"], "about": "Against the NBS tables (Wagman et al., J. Phys. Chem. Ref. Data 11, Suppl. 2, 1982), ωB97M-V in SMD hydrates a lone HF 14 kJ/mol (43%) too weakly, and a water 4 kJ/mol (16%) too strongly, which by itself makes the side with HF too high."}], "members": [{"member": "water", "ωB97M-V": -108.4, "PBE0-D3(BJ)": -102.7, "r²SCAN-D4": -112.9, "LC-ωPBE-D3(BJ)": -102.7, "CCSD(T)": -109.0, "ωB97M-V in C-PCM": -114.7}, {"member": "HF", "ωB97M-V": -142.5, "PBE0-D3(BJ)": -135.5, "r²SCAN-D4": -149.1, "LC-ωPBE-D3(BJ)": -135.8, "CCSD(T)": -144.1, "ωB97M-V in C-PCM": -146.5}], "agreement": {"margin": 4.0, "all methods": {"on_each_member's_sign": {"agree": 2, "disagree": 0}, "on_each_pair's_order": {"agree": 1, "disagree": 0}}, "PBE0-D3(BJ) against ωB97M-V": {"on_each_member's_sign": {"agree": 2, "disagree": 0}, "on_each_pair's_order": {"agree": 1, "disagree": 0}, "mean_difference": 6.35, "mean_absolute_difference_as_percent_of_the_mean_size": 5.1, "mean_absolute_difference_in_changes_between_members_as_percent_of_their_mean_size": 3.8}, "r²SCAN-D4 against ωB97M-V": {"on_each_member's_sign": {"agree": 2, "disagree": 0}, "on_each_pair's_order": {"agree": 1, "disagree": 0}, "mean_difference": -5.55, "mean_absolute_difference_as_percent_of_the_mean_size": 4.4, "mean_absolute_difference_in_changes_between_members_as_percent_of_their_mean_size": 6.2}, "LC-ωPBE-D3(BJ) against ωB97M-V": {"on_each_member's_sign": {"agree": 2, "disagree": 0}, "on_each_pair's_order": {"agree": 1, "disagree": 0}, "mean_difference": 6.2, "mean_absolute_difference_as_percent_of_the_mean_size": 4.9, "mean_absolute_difference_in_changes_between_members_as_percent_of_their_mean_size": 2.9}, "CCSD(T) against ωB97M-V": {"on_each_member's_sign": {"agree": 2, "disagree": 0}, "on_each_pair's_order": {"agree": 1, "disagree": 0}, "mean_difference": -1.1, "mean_absolute_difference_as_percent_of_the_mean_size": 0.9, "mean_absolute_difference_in_changes_between_members_as_percent_of_their_mean_size": 2.9}, "ωB97M-V in C-PCM against ωB97M-V": {"on_each_member's_sign": {"agree": 2, "disagree": 0}, "on_each_pair's_order": {"agree": 1, "disagree": 0}, "mean_difference": -5.15, "mean_absolute_difference_as_percent_of_the_mean_size": 4.1, "mean_absolute_difference_in_changes_between_members_as_percent_of_their_mean_size": 6.7}}}]}